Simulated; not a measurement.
{"formula": "LaPS4", "space_group": "I4_1/acd", "property": "point defect", "of": {"defect": "Cl on S's site", "site": ["S", "32g", 0.095, 0.112, 0.0018]}, "method": {"name": "r²SCAN+rVV10 supercell at one k-point, searched from several starting structures in PBEsol, corrected for its size, and set against HSE06's band edges", "program": "VASP 6.6.1, with our DFT code for the band edges and the permittivity, and pydefect 0.10.1 for the correction", "known_error": "Twenty donors' levels were 0.15 eV from measured ones on average, but the seven deeper than 0.1 eV were 0.4 off and the worst 1.4; formation energies were 0.5 eV off for Schottky and Frenkel pairs, nearly all in halides, and a like calculation of neutral oxygen vacancies was 0.8 eV off."}, "notes": ["The remaining notes are on the crystal's structure and ground state.", "The gap in r²SCAN+rVV10 is typically 20 to 30% too narrow, by our tests."], "caution": "Some of these results are doubtful; see the notes after them.", "values": {"host_band_gap_eV": 3.54, "stable_charges": [1, 0, -1], "transition_levels": [{"charges": "+1/0", "above_valence_band_eV": 1.95, "below_conduction_band_eV": 1.59}, {"charges": "0/-1", "above_valence_band_eV": 2.02, "below_conduction_band_eV": 1.52}], "formation_energy_with_fermi_level_at_valence_band_top_eV": {"+1": -0.56, "0": 1.39, "-1": 3.41}, "formation_energy_with_fermi_level_in_mid_gap_eV": 1.21, "growth_for_these_energies": {"favours_the_defect": "most", "chemical_potentials_from_elements_at_0_K_eV": {"Cl": -1.62, "S": -0.33}, "in_equilibrium_with": ["solid LaCl₃ from the Materials Project", "solid PS (structure by analogy)"]}, "unpaired_electrons": {"+1": 0, "0": 1, "-1": 0}, "capture_of_a_carrier": {"charge_before": 0, "captures": "hole", "zero_phonon_line_eV": 1.95, "relaxation_energy_eV": 1.17, "mean_phonon_energy_meV": 22, "huang_rhys_factor": 53.6, "classical_barrier_to_nonradiative_capture_eV": 0.13, "emission_peak_if_radiative_eV": 0.78, "emission_width_at_300_K_eV": 0.6}}, "structure": {"origin_choice": 2, "cell": {"a": 11.003, "c": 19.516}, "sites": [["La", "8a", 0, 0.25, 0.375], ["La", "8b", 0, 0.25, 0.125], ["P", "16e", 0.0363, 0, 0.25], ["S", "32g", 0.0703, 0.0017, 0.8356], ["S", "32g", 0.095, 0.112, 0.0018]], "relaxed_in": "r²SCAN+rVV10", "starting_structure": "a calculated one from the Materials Project"}, "ground_state": {"method": "r²SCAN+rVV10", "program": "our DFT code", "energy_above_hull_meV_per_atom": 0, "magnetic_order": "none"}, "notes_on_the_results": {"notes": ["Charges from +1 to −1 were calculated, in a supercell of 48 atoms whose images lie 11.0 Å apart. There, at one mean-value k-point, away from Γ, VASP relaxed nine defect structures with PBEsol, and then, with r²SCAN+rVV10, the best at each charge that the defect held. A relaxation stops, often at its first step in the second functional, once it is predicted to gain under 4 meV more in the first or 8 meV in the second, and that gain is counted. One that runs out of steps may have up to 50 meV left. The size correction (after Kumagai and Oba) uses a static permittivity of 9.0 to 10.7 by axis. Of two sites it is on the one that is lowest at a charge of +1, by 0.05 eV in PBEsol. Its other charges were started only there, and on another site its levels may differ.", "Aligned by the mean electrostatic potential, HSE06's valence-band top lies 0.39 eV below r²SCAN+rVV10's, and its conduction-band bottom 0.28 eV above r²SCAN+rVV10's, whose gap is 2.86 eV with the supercell's settings. Unless it is said below, a deep level stays put while those edges move, so its depth changes by that edge's shift.", "At a charge of +1, it has 1 P at 2.14 Å, where S had 1 P at 2.04 Å. At a charge of 0, with one unpaired electron and 58% of the atoms' spin on one P and one S, it has 1 P at 2.77 Å, 2 La at 2.86 to 2.90 Å and 1 S at 3.04 Å, where S had 1 P at 2.04 Å, 2 La at 3.03 to 3.09 Å and 1 S at 3.23 Å, and lies 0.6 Å off the site. At a charge of −1, it has 2 La at 2.80 to 2.83 Å, 1 P at 2.86 Å and 2 S at 2.99 to 3.33 Å, where S had 1 P at 2.04 Å, and lies 0.9 Å off the site, and one P atom has moved 0.8 Å off its site.", "At a charge of 0 the defect can capture a hole from the valence-band top, which frees 1.95 eV. The atoms then move, by 6.4 amu^½ Å in mass-weighted distance, and give 1.17 eV to phonons, so the emission peaks at 0.78 eV. Of that relaxation, 0.14 eV is the correction for the cell's size, mostly for the ions' polarisation beyond it. The motion and its forces are only those within the cell. By the forces that set off that motion, the phonons' mean energy is 22 meV, and so the Huang–Rhys factor is 54. That makes the band 0.38 eV wide at half its height in the cold, and 0.60 eV at 300 K. The two states' parabolas cross 0.13 eV up, which is the classical barrier to capture without light. Any error in HSE06's gap passes into these energies. Stiff modes rule the phonons' mean energy, so the Huang–Rhys factor is a lower bound. The hole is taken from its band's edge, though by this method it first traps itself in this crystal, by 0.26 eV, which would lower the zero-phonon line by as much. In our tests in GaN, this method's emission peaks were 0.15 to 0.9 eV too low.", "Much of the conduction-band bottom lies on La, whose 4f levels r²SCAN+rVV10 misplaces, so the defect's levels are less sure than usual.", "Cl₂ is taken as no richer than at 1000 K and 1 bar, and all else is at 0 K. With the Fermi level less than 0.56 eV above the valence-band top, or less than 0.12 eV below the conduction-band bottom, its energy is below zero, so it would form until it had pushed the Fermi level back.", "The charge 0 is stable by only 0.04 eV, which is within this method's error, so it may not be stable at all. Only the nearest neighbours are listed, so longer bonds may be left out. HSE06 often makes so wide a gap too narrow, by a few tenths of an eV or, in the widest, by over 2 eV, so levels may lie further from one edge or both than is given, and one just inside the true gap may be missed. The edges' error also passes into the formation energies of charged states, and of those with a shallow or localised carrier.", "The remaining notes are on the crystal's structure and ground state.", "Learned potentials relaxed some other structures of this formula and put them higher, and DFT didn't calculate them, so one may still be lower."]}, "run_times": {"this_property": ["Our DFT code, r²SCAN single point (48 atoms, 2×2×2 k-mesh): 24 s on 4 vCPUs (AMD EPYC).", "Our DFT code, r²SCAN single point (48 atoms, 32 k-points): 17 s on 16 vCPUs (AMD EPYC).", "Our DFT code, r²SCAN single point with band energies, 4 runs (48 atoms): from 15 s (2×2×2 k-mesh, bands at 11 k-points) to 32 s (2×2×2 k-mesh, bands at 32 k-points) on 16 vCPUs (AMD EPYC), summing to 81 s.", "Our DFT code, HSE06 single point with band energies (48 atoms, 9 k-points, bands at 2 k-points): 6.1 min on 32 vCPUs (AMD EPYC).", "Our DFT code, r²SCAN DFPT Γ-point phonons, permittivity and Born charges with their ground state (48 atoms, 16 k-points, further k-points of its own for the field's response): 2.8 min on 16 vCPUs (AMD EPYC).", "pydefect, finite-size charge corrections, 10 runs: 2 s each on 4 vCPUs (AMD EPYC), summing to 20 s.", "Its runs, timed or not, include those on the perfect crystal, and any on an element, but not those behind its hull of competing phases."]}}